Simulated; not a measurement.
{"what": "the Si 2p and Ge 2p XPS lines at a defect", "defect": "interstitial H", "place": "8.1 Å into the Si₀.₅Ge₀.₅ from interface 1, the (001) interface of Si₀.₅Ge₀.₅ under Si", "stack": "Si₀.₅Ge₀.₅ on Si(001)", "series": ["XPS lines: interstitial H in a stack of Si₀.₅Ge₀.₅ on Si(001), by its depth at interface 1, the (001) interface of Si₀.₅Ge₀.₅ under Si"], "model": "The clean cell has 240 atoms and is 12.2 × 12.2 Å in the plane. It repeats 17 Å of Si₀.₅Ge₀.₅ and 16 Å of Si, with no vacuum. The cell is a coherent (001) superlattice of 17 Å of Si₀.₅Ge₀.₅ and 16 Å of Si, with Si's r²SCAN lattice constant in the plane (a = 5.444 Å). The Si₀.₅Ge₀.₅ is compressed by 1.9%. The alloy is quasi-random, with nearly its mean composition in each plane, and its band edges are those of a small cell that was chosen to match larger random ones'. It was built from the ideal lattices, and r²SCAN relaxed its atoms and, with the alloy ordered, its period.", "method": "XPS binding energies by ΔSCF in VASP 6.6.1, with plane waves to 420 eV and PAW potentials, in the screened hybrid HSE06, the meta-GGA r²SCAN and the GGA PBEsol, each self-consistent. A binding energy is the total energy with one core electron taken from one atom, less the ground state's, with the atoms held. The valence electrons relax about the hole. The hole is spherical and has no spin, and the other core electrons are frozen, so there are no multiplets, spin–orbit splittings, satellites or widths. The structures were relaxed beforehand in our DFT code's HSE06. The runs have the one k-point (¼, ¼, ¼). The electron leaves the cell, and the hole's periodic images are removed by this study's own solution of Komsa and Pasquarello's model, with the layers' calculated optical permittivities. That leaves a lone hole at its nearest interface, with the thick layer on each side going on for ever, and with any layer of under 8.5 Å between them as it is. No layer has free carriers. The defect has the lowest form that a search found near its site, from starts that were built by rule or proposed by learned potentials. It's named as it was built, and its bonds show what it became. Only a few of the added and near atoms have a hole. Most near ones were picked for a bond to an added atom or for the largest change of their potential in our DFT code, so they aren't typical. Each charge has the spin that a search for lower electronic states found in our DFT code, and keeps it with the hole. Of the charges that stayed at the defect, those given are up to three that HSE06 has lowest as the Fermi level crosses the gap of Si₀.₅Ge₀.₅, with the one at its top, and the neutral one of a bare O vacancy. None under −4 was tried, and those over +4 only for some impurities and added protons. The defect's own images are removed by that model too, with static permittivities, and its cell is lined up with the clean stack at the far atoms. The PAW files are Ge_d_GW, H and Si_GW. VASP's warning from BRMIX comes once, as a charged cell's run starts from neutral atoms' densities, and is harmless there. Where mixing didn't settle, a run went on by direct minimisation, and any error from FEXCP is that first try's.", "known_errors": "Against measurements, this study's HSE06 values (r²SCAN's at metals) were off on average by 0.32 eV (28.4%) in 55 shifts of atoms at interfaces or defects (with the right sign in 50 of the 51 of 0.3 eV or more), 0.33 eV (12.1%) in 16 shifts between layers (with the right sign in 16 of the 16 of 0.3 eV or more) and 0.42 eV (42% of a typical shift of 1 eV) in 38 lines counted from another element's or from a metal's Fermi level. Our marks are 25% with nine right signs in ten for each of the first two groups, and 0.5 eV for the third. By those, the first misses. Without GeO₂'s values, whose miss led us to change Ge's PAW file, the first group was 0.29 eV (26.6%) off, and the first misses. 49 more measured values have no calculated one. A measured peak's assignment to a bonding is itself often inferred, and some were measured on another shell, as Ga's and Ge's 3d. Of the shifts in the first two groups, Si's 36 were 0.20 eV (10.8%) off; Ge's 5 were 0.70 eV (39%) off, too small. As a test of the frozen core, HSE06's shifts between gas molecules were set against all-electron ΔSCF in PySCF: Si 2p was, on average over 5 shifts, 0.26 eV (12%) too large; Ge 2p was, on average over 4 shifts, 0.04 eV (1%) too large. In r²SCAN, a cell of twice the area moved six shifts in three clean stacks by up to 0.04 eV (4% of a shift of 1 eV), and a 4 × 4 mesh of k-points by up to 0.01. A shift between two layers includes this model's interface dipole. Its error can only be judged from the band offsets, which have the functional's own error too. In our DFT code's HSE06 its barrier for holes from Si₀.₅Ge₀.₅ into Si, as a mean over its interfaces, is 0.15 eV (42%) over one laboratory's measurement. Over this study's defects the size checks average 0.02, 0.03 and 0.07 eV at charges 0, ±1 and ±2 (about 9, 3 and 6% of the initial-state changes), though far-reaching forms have none. At ±3 and ±4, where few have one, the correction for the defect's images averages 0.4 eV (25%). No higher charge has one, so those are the least sure. ", "notes": ["No value is given where the hole pulls an empty level under the filled ones, and draws electrons into it, which sudden photoemission need not do. That is so in r²SCAN and PBEsol for Si54 in charge +1 and Ge64 in charge +1."], "conventions": "A shift is positive where the binding energy is higher, and counts from a layer's mean line in the clean stack: Si 2p and Ge 2p from that of the Si₀.₅Ge₀.₅. A mean line is that of the layer's regular inner atoms, with their mean initial state and the mean screening of up to three of them. A shift's initial-state part is that of the core's Kohn–Sham level in the ground state, and its final-state part is the rest, which comes from how the hole is screened. Each binding energy is calculated as a difference from the same line in a gas, and put on an absolute scale by the measured Si 2p at 107.3 eV in SiH₄ (as given in Ozaki, arXiv:1607.05544, 2016). A shift uses no measured value. The valence edge of Si₀.₅Ge₀.₅ is its bulk's, at the layer's middle in the clean stack, in each functional's own bands, and a crystal's includes spin–orbit coupling. Its distance from this cell's last filled level is our DFT code's, with r²SCAN's for PBEsol. A measurement from the Fermi level is higher by that level's height over the edge. An IAO charge is an atom's charge in our DFT code's intrinsic atomic orbitals, in HSE06, without the hole. Atoms keep their numbers in the clean stack. A depth counts from the plane that divides two layers, which an interface's own atoms can lie on either side of. Interface 1 is the (001) interface of Si₀.₅Ge₀.₅ under Si. Interface 2 is the (001) interface of Si under Si₀.₅Ge₀.₅. Added atoms follow the last. A change is an atom's binding energy with the defect, less its own in the clean stack. Places in Å count from the defect's centre, with z across the layers. A size check is what a cell of twice the area, relaxed again, would add to a line's initial-state part, going by the potential at that atom in our DFT code's HSE06. The values don't include it.", "mean_lines_of_the_clean_stack": [{"line": "Si 2p", "layer": "Si₀.₅Ge₀.₅", "inner_atoms": 40, "of_which_a_hole_counts_in_the_mean": 1, "shift_eV": "the zero", "Si 2p binding energy from the valence edge of Si₀.₅Ge₀.₅, eV": {"HSE06": 99.62, "r²SCAN": 99.75, "PBEsol": 100.04}, "standard_deviation_of_their_initial_state_shifts_in_PBEsol_eV": 0.05, "slope_of_the_layer's_initial_state_shifts_along_z_in_PBEsol_eV_per_nm": 0.0, "part of the line that is screening by the other layers, in the continuum model, eV": 0.0}, {"line": "Ge 2p", "layer": "Si₀.₅Ge₀.₅", "inner_atoms": 40, "of_which_a_hole_counts_in_the_mean": 1, "shift_eV": "the zero", "Ge 2p binding energy from the valence edge of Si₀.₅Ge₀.₅, less that of gaseous GeH₄ from the vacuum, eV": {"HSE06": -7.73, "r²SCAN": -7.6, "PBEsol": -7.36}, "standard_deviation_of_their_initial_state_shifts_in_PBEsol_eV": 0.02, "slope_of_the_layer's_initial_state_shifts_along_z_in_PBEsol_eV_per_nm": 0.0, "part of the line that is screening by the other layers, in the continuum model, eV": 0.0}, {"line": "Si 2p", "layer": "Si", "inner_atoms": 80, "of_which_a_hole_counts_in_the_mean": 1, "shift_eV": {"HSE06": 0.0, "r²SCAN": 0.0, "PBEsol": 0.0}, "Si 2p binding energy from the valence edge of Si₀.₅Ge₀.₅, eV": {"HSE06": 99.62, "r²SCAN": 99.74, "PBEsol": 100.04}, "standard_deviation_of_their_initial_state_shifts_in_PBEsol_eV": 0.01, "slope_of_the_layer's_initial_state_shifts_along_z_in_PBEsol_eV_per_nm": 0.0, "part of the line that is screening by the other layers, in the continuum model, eV": 0.0}], "the_same_atoms_in_the_clean_stack": [{"atom": "Si54", "place": "7.7 Å into the Si₀.₅Ge₀.₅ from interface 2", "bonds_angstrom": {"Si47": 2.333, "Si66": 2.345, "Si43": 2.345, "Ge64": 2.387}, "iao_charge": 0.02, "Si 2p shift, eV": {"HSE06": -0.07, "r²SCAN": -0.07, "PBEsol": -0.07}, "parts_of_PBEsol's_shift_eV": {"initial_state": -0.1, "final_state": 0.03}}, {"atom": "Si55", "place": "7.7 Å into the Si₀.₅Ge₀.₅ from interface 2", "bonds_angstrom": {"Si67": 2.332, "Ge65": 2.383, "Ge44": 2.385, "Ge48": 2.388}, "iao_charge": 0.07, "Si 2p shift, eV": {"HSE06": 0.03, "r²SCAN": 0.03, "PBEsol": 0.03}, "parts_of_PBEsol's_shift_eV": {"initial_state": 0.06, "final_state": -0.03}}, {"atom": "Ge64", "place": "7.8 Å into the Si₀.₅Ge₀.₅ from interface 1", "bonds_angstrom": {"Si59": 2.382, "Si54": 2.387, "Ge74": 2.427, "Ge79": 2.43}, "iao_charge": -0.04, "Ge 2p shift, eV": {"HSE06": 0.0, "r²SCAN": 0.0, "PBEsol": 0.0}, "parts_of_PBEsol's_shift_eV": {"initial_state": 0.0, "final_state": 0.0}}], "with_the_defect": [{"charge": "+1", "net_spin_moment_mu_B": 0, "Fermi levels at which our DFT code's HSE06 has it lowest of the charges that stayed at the defect, in eV over the valence edge of Si₀.₅Ge₀.₅ where that layer comes nearest, in a gap of 0.73 eV": [0.0, 0.26], "place": "8.2 Å into the Si₀.₅Ge₀.₅ from interface 2", "new_bonds_angstrom": {"Si54–H241": 1.56, "Ge64–H241": 1.68}, "broken_bonds_angstrom": {"Si54–Ge64": 3.19}, "atoms_with_a_hole": [{"atom": "Si54", "which": "bonded to the added H", "place": "7.5 Å into the Si₀.₅Ge₀.₅ from interface 2", "bonds_angstrom": {"H241": 1.561, "Si47": 2.317, "Si66": 2.329, "Si43": 2.333}, "iao_charge": 0.2, "Si 2p shift, eV": {"HSE06": 0.76}, "change_eV": {"HSE06": 0.82}, "size_check_eV": 0.0}, {"atom": "Si55", "which": "4.9 Å from the defect's centre", "place": "7.7 Å into the Si₀.₅Ge₀.₅ from interface 2", "bonds_angstrom": {"Si67": 2.326, "Ge65": 2.382, "Ge44": 2.382, "Ge48": 2.388}, "iao_charge": 0.07, "Si 2p shift, eV": {"HSE06": 0.24, "r²SCAN": 0.23, "PBEsol": 0.2}, "parts_of_PBEsol's_shift_eV": {"initial_state": 0.23, "final_state": -0.03}, "change_eV": {"HSE06": 0.22, "r²SCAN": 0.2, "PBEsol": 0.17}, "parts_of_PBEsol's_change_eV": {"initial_state": 0.18, "final_state": -0.01}, "size_check_eV": 0.01}, {"atom": "Ge64", "which": "bonded to the added H", "place": "7.5 Å into the Si₀.₅Ge₀.₅ from interface 1", "bonds_angstrom": {"H241": 1.681, "Si59": 2.368, "Ge74": 2.405, "Ge79": 2.409}, "iao_charge": 0.18, "Ge 2p shift, eV": {"HSE06": 0.98}, "change_eV": {"HSE06": 0.97}, "size_check_eV": 0.0}], "near_atoms_angstrom": {"H241": [0.0, 0.0, 0.0], "Si54": [-1.37, -0.25, -0.71], "Ge64": [1.12, 0.56, 1.12], "Si43": [-0.55, -2.03, -1.98], "Si59": [2.73, 1.08, -0.53], "Si47": [-1.72, 1.68, -1.93], "Ge79": [1.43, -1.46, 2.4], "Si66": [-2.93, -0.73, 0.95], "Ge74": [0.13, 2.37, 2.36], "Ge39": [1.35, -1.36, -3.25], "Si49": [3.21, -0.78, -1.86], "Ge58": [0.17, -3.77, -0.51], "Si68": [2.02, -3.21, 0.9], "Ge34": [0.14, 2.28, -3.28], "Ge44": [2.03, 2.91, -1.89], "Ge73": [-2.24, -2.53, 2.36], "Ge57": [-2.28, 3.48, -0.48], "Si55": [1.37, 4.71, -0.47]}, "PBEsol's initial-state changes of the near atoms' lines, with no hole, eV": {"Si54 2p": 0.64, "Ge64 2p": 0.8, "Si43 2p": 0.25, "Si59 2p": 0.31, "Si47 2p": 0.26, "Ge79 2p": 0.33, "Si66 2p": 0.29, "Ge74 2p": 0.33, "Ge39 2p": 0.23, "Si49 2p": 0.25, "Ge58 2p": 0.22, "Si68 2p": 0.25, "Ge34 2p": 0.22, "Ge44 2p": 0.23, "Ge73 2p": 0.22, "Ge57 2p": 0.22}}, {"charge": "−1", "net_spin_moment_mu_B": 0, "Fermi levels at which our DFT code's HSE06 has it lowest of the charges that stayed at the defect, in eV over the valence edge of Si₀.₅Ge₀.₅ where that layer comes nearest, in a gap of 0.73 eV": [0.26, 0.73], "place": "7.9 Å into the Si₀.₅Ge₀.₅ from interface 1", "new_bonds_angstrom": {"Si55–H241": 1.61}, "atoms_with_a_hole": [{"atom": "Si54", "which": "4.6 Å from the defect's centre", "place": "7.7 Å into the Si₀.₅Ge₀.₅ from interface 2", "bonds_angstrom": {"Si47": 2.337, "Si66": 2.346, "Si43": 2.349, "Ge64": 2.385}, "iao_charge": 0.01, "Si 2p shift, eV": {"HSE06": -0.28, "r²SCAN": -0.27, "PBEsol": -0.24}, "parts_of_PBEsol's_shift_eV": {"initial_state": -0.26, "final_state": 0.02}, "change_eV": {"HSE06": -0.21, "r²SCAN": -0.2, "PBEsol": -0.17}, "parts_of_PBEsol's_change_eV": {"initial_state": -0.16, "final_state": -0.01}, "size_check_eV": 0.01}, {"atom": "Si55", "which": "bonded to the added H", "place": "8.0 Å into the Si₀.₅Ge₀.₅ from interface 2", "bonds_angstrom": {"H241": 1.613, "Si67": 2.311, "Ge65": 2.357, "Ge44": 2.369, "Ge48": 2.622}, "iao_charge": 0.14, "Si 2p shift, eV": {"HSE06": -0.44, "r²SCAN": -0.43, "PBEsol": -0.4}, "parts_of_PBEsol's_shift_eV": {"initial_state": -0.43, "final_state": 0.03}, "change_eV": {"HSE06": -0.47, "r²SCAN": -0.47, "PBEsol": -0.43}, "parts_of_PBEsol's_change_eV": {"initial_state": -0.49, "final_state": 0.06}, "size_check_eV": -0.01}, {"atom": "Ge64", "which": "2.9 Å from the defect's centre", "place": "7.8 Å into the Si₀.₅Ge₀.₅ from interface 1", "bonds_angstrom": {"Si54": 2.385, "Si59": 2.385, "Ge79": 2.43, "Ge74": 2.431}, "iao_charge": -0.04, "Ge 2p shift, eV": {"HSE06": -0.26, "r²SCAN": -0.24, "PBEsol": -0.21}, "parts_of_PBEsol's_shift_eV": {"initial_state": -0.2, "final_state": -0.01}, "change_eV": {"HSE06": -0.26, "r²SCAN": -0.25, "PBEsol": -0.21}, "parts_of_PBEsol's_change_eV": {"initial_state": -0.2, "final_state": -0.01}, "size_check_eV": 0.01}], "near_atoms_angstrom": {"H241": [0.0, 0.0, 0.0], "Si55": [-0.44, 1.26, -0.9], "Si59": [0.69, -2.01, -1.22], "Ge74": [-1.82, -0.77, 1.6], "Si80": [1.92, 0.45, 1.63], "Si67": [-2.44, 1.06, 0.24], "Ge65": [1.3, 2.33, 0.29], "Ge44": [0.12, -0.2, -2.67], "Ge64": [-1.18, -2.61, 0.14], "Ge69": [2.5, -1.39, 0.22], "Ge84": [0.06, -0.14, 2.99], "Ge48": [-1.12, 3.24, -2.48], "Ge57": [-4.23, 0.42, -1.19], "Ge60": [3.1, 2.91, -1.21], "Ge34": [-1.81, -0.77, -4.0], "Ge78": [-3.01, 2.89, 1.64], "Si75": [0.62, 4.15, 1.63], "Si54": [-3.03, -3.24, -1.22]}, "PBEsol's initial-state changes of the near atoms' lines, with no hole, eV": {"Si55 2p": -0.49, "Si59 2p": -0.27, "Ge74 2p": -0.27, "Si80 2p": -0.26, "Si67 2p": -0.35, "Ge65 2p": -0.32, "Ge44 2p": -0.36, "Ge64 2p": -0.2, "Ge69 2p": -0.21, "Ge84 2p": -0.19, "Ge48 2p": -0.57, "Ge57 2p": -0.16, "Ge60 2p": -0.17, "Ge34 2p": -0.2, "Ge78 2p": -0.18, "Si75 2p": -0.18}}], "agreement_of_the_functionals_on_the_changes": {"margin": 0.1, "all methods": {"on_each_atom's_sign": {"agree": 4, "disagree": 0}, "on_each_pair's_order": {"agree": 5, "disagree": 0, "too_close_to_tell": 1}}, "r²SCAN against HSE06": {"on_each_atom's_sign": {"agree": 4, "disagree": 0}, "on_each_pair's_order": {"agree": 5, "disagree": 0, "too_close_to_tell": 1}, "mean_difference": 0.0, "mean_absolute_difference_as_percent_of_the_mean_size": 3.4, "mean_absolute_difference_in_changes_between_atoms_as_percent_of_their_mean_size": 4.7}, "PBEsol against HSE06": {"on_each_atom's_sign": {"agree": 4, "disagree": 0}, "on_each_pair's_order": {"agree": 5, "disagree": 0, "too_close_to_tell": 1}, "mean_difference": 0.02, "mean_absolute_difference_as_percent_of_the_mean_size": 15.5, "mean_absolute_difference_in_changes_between_atoms_as_percent_of_their_mean_size": 14.2}}, "median minutes for one hole on 32 CPUs, with each functional starting from the last one's orbitals": {"PBEsol": 5.4, "r²SCAN": 8.3, "HSE06": 45.4}, "run_times": ["single points of the ground state in VASP, in PBEsol, then r²SCAN, then HSE06, 3 runs (240 to 241 atoms): 4,294 to 5,327 s each on 32 vCPUs (AMD EPYC, Intel Xeon).", "single points with a core hole in VASP, in PBEsol, then r²SCAN, then HSE06, 11 runs (240 to 241 atoms): 2,484 to 5,063 s each on 32 vCPUs (AMD EPYC, Intel Xeon)."]}